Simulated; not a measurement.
{"formula": "CsAgPuSeS2", "space_group": "P2_1/m", "property": "plasma frequency and Fermi velocity", "method": {"name": "r²SCAN+rVV10", "program": "The DFT code and BoltzTraP2 26.3.1", "known_error": "In our tests on 28 metals, its plasma frequencies missed the measured ones by 13% in the median and were mostly too high, most of all in the magnets Fe and FeSn, at 1.7 and 2.6 times the measured."}, "notes": ["BoltzTraP2 interpolated the bands from 432 irreducible k-points. The sums over the Fermi surface are at 300 K, without spin–orbit coupling. The plasma frequency is Drude's, unscreened. All electrons are taken to have one mean free path λ, which isn't calculated. Correlations that make electrons heavier are left out.", "In reality an actinide's 5f bands are much changed by spin–orbit coupling and by correlation, which are left out, so these figures are only a rough guide wherever those bands reach the Fermi level.", "These are the figures of the magnetic order that is given, and can change much with that order.", "The remaining notes are on the crystal's structure and ground state.", "A partly filled 5f shell has several states in r²SCAN, and a calculation can end in one that is up to 0.1 eV per atom above the lowest, with another gap and another ranking of the magnetic orders.", "r²SCAN puts the filled 5f levels of plutonium too high and the empty ones too low, which can close a gap, and then makes its magnetic order unreliable.", "The ground state's two gaps alone don't show whether spin–orbit coupling has inverted the bands.", "r²SCAN+rVV10 can give a metal moments that are too large, or that the real one lacks, and can choose the wrong order."], "caution": "Some of these results are doubtful; see the notes after them.", "values": {"plasma_frequency_eV": 0.39, "rms_fermi_velocity_1e5_m_per_s": 0.88, "resistivity_times_mean_free_path_1e-16_ohm_m2": 358, "lowest_plasma_frequency_eV": 0.04, "highest_plasma_frequency_eV": 0.6, "resistivity_times_mean_free_path_along_best_axis_1e-16_ohm_m2": 179, "resistivity_times_mean_free_path_along_worst_axis_1e-16_ohm_m2": null, "spin_polarisation_of_current_percent": 45}, "structure": {"cell": {"a": 8.894, "b": 4.147, "c": 10.085, "beta": 110.59}, "sites": [["Cs", "2e", 0.2235, 0.25, 0.2532], ["Ag", "2e", 0.0735, 0.25, 0.5995], ["Pu", "2e", 0.6783, 0.25, 0.1489], ["Se", "2e", 0.7541, 0.25, 0.4419], ["S", "2e", 0.1304, 0.25, 0.8639], ["S", "2e", 0.5294, 0.25, 0.8638]], "relaxed_in": "r²SCAN+rVV10", "starting_structure": "a calculated one from the Open Quantum Materials Database"}, "ground_state": {"method": "r²SCAN+rVV10", "program": "dft", "energy_above_hull_meV_per_atom": 23, "magnetic_order": "ferromagnetic", "kind_of_order_is_decided_in_this_method": false}, "notes_on_the_results": {"notes": ["The plasma frequency is 0.60 eV along b, 0.30 along [101] and 0.04 at 8° from [10−1], with a root mean square of 0.39.", "The resistivity times λ is 179 × 10⁻¹⁶ Ω m² along b, 370 along [101] and 12000 at 7° from [10−1], with a harmonic mean of 358. A product of over 999 isn't given as a value, since it is only rough, and the k-mesh's noise can make it far too low.", "The mean plasma frequency is 0.33 eV for the majority spin and 0.20 eV for the minority spin, which add in squares. In these sums the two spins have 0.17 and 0.04 states per eV and atom, with root-mean-square velocities of 0.83 and 1.09 × 10⁵ m/s. With one relaxation time, the current's spin polarisation is 45%, in favour of the majority spin.", "A plasma frequency under 0.2 eV may be mostly the k-mesh's noise.", "In this method it has few carriers, whose number rests on a slight overlap of the bands, so these figures are only rough.", "The remaining notes are on the crystal's structure and ground state.", "The ground state's moments on plutonium are the spins alone, without the orbital moments that spin–orbit coupling brings. The real moments on plutonium, and their order, may be quite different, or they may vanish.", "The magnetic order is undecided, since the lowest states are too close to rank with confidence."]}, "run_times": {"this_property": ["r²SCAN+rVV10 single point with band energies, 5 runs (12 atoms, 280 k-points, spin-polarised): from 72 s (bands at 72 k-points) to 5.6 min (bands at 432 k-points) on 16 vCPUs, summing to 16 min.", "BoltzTraP2, band interpolation and Boltzmann transport, 3 runs (12 atoms, 7 bands): from 3 s (72 irreducible k-points) to 5 s (432 irreducible k-points) on 4 vCPUs (AMD EPYC), summing to 11 s.", "Together these used 4.4 vCPU-hours."]}}